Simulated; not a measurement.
{"formula": "Tm3Pd4Ge4", "space_group": "Immm", "property": "plasma frequency and Fermi velocity", "method": {"name": "r²SCAN", "program": "Our DFT code and BoltzTraP2 26.3.1", "known_error": "In our tests on 28 metals, its plasma frequencies missed the measured ones by 13% in the median and were mostly too high, most of all in the magnets Fe and FeSn, at 1.7 and 2.6 times the measured."}, "notes": ["BoltzTraP2 interpolated the bands from 1173 irreducible k-points. The sums over the Fermi surface are at 300 K, without spin–orbit coupling. The plasma frequency is Drude's, unscreened. All electrons are taken to have one mean free path λ, which isn't calculated. Correlations that make electrons heavier are left out.", "The remaining notes are on the crystal's structure and ground state.", "Tm is calculated as trivalent, with its 4f electrons held in the core, so their moment and levels are left out. Its PAW file is pslibrary's, regenerated with an added f projector that was set by agreement with VASP."], "structure": {"cell": {"a": 4.115, "b": 7.029, "c": 13.781}, "sites": [["Tm", "2a", 0, 0, 0], ["Tm", "4j", 0.5, 0, 0.3739], ["Pd", "8l", 0, 0.2986, 0.3246], ["Ge", "4h", 0, 0.1875, 0.5], ["Ge", "4i", 0, 0, 0.2182]], "relaxed_in": "r²SCAN", "starting_structure": "a measured one from the Crystallography Open Database"}, "values": {"plasma_frequency_eV": 3.08, "rms_fermi_velocity_1e5_m_per_s": 3.37, "resistivity_times_mean_free_path_1e-16_ohm_m2": 20.4, "lowest_plasma_frequency_eV": 2.52, "highest_plasma_frequency_eV": 3.62, "resistivity_times_mean_free_path_along_best_axis_1e-16_ohm_m2": 16.5, "resistivity_times_mean_free_path_along_worst_axis_1e-16_ohm_m2": 27.2}, "ground_state": {"method": "r²SCAN", "program": "our DFT code", "energy_above_hull_meV_per_atom": 0, "magnetic_order_without_4f_moments": "none"}, "notes_on_the_results": {"notes": ["The plasma frequency is 3.62 eV along a, 3.00 along c and 2.52 along b, with a root mean square of 3.08. On their own k-mesh, these sums have 0.58 states per eV and atom at the Fermi level.", "The resistivity times λ is 16.5 × 10⁻¹⁶ Ω m² along a, 20.1 along c and 27.2 along b, with a harmonic mean of 20.4."]}, "run_times": {"this_property": ["Our DFT code, r²SCAN single point with band energies, 7 runs (11 atoms, 240 k-points): from 12 s (bands at 77 k-points) to 43 s (bands at 1,173 k-points) on 16 vCPUs (AMD EPYC), summing to 2.5 min.", "BoltzTraP2, band interpolation and Boltzmann transport, 4 runs (11 atoms, 6 bands): from 4 s (77 irreducible k-points) to 10 s (1,173 irreducible k-points) on 4 vCPUs (AMD EPYC), summing to 22 s.", "Together these used 42 vCPU-minutes."]}}